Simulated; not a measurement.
{"formula": "La2FeSi", "space_group": "R3m", "property": "magnetocrystalline anisotropy and orbital moments", "method": {"name": "r²SCAN with spin–orbit coupling, in the projected form, by second variation, summed by tetrahedra", "program": "dft", "known_error": "On 20 ferromagnetic metals in our tests, given their measured structures and orders, it had the measured easy direction for 16 and the anisotropy constant within a factor of two for 10, but another order can reverse its sign. r²SCAN has no unique form for spins that can tilt. On 60 random magnets with small cells, in the DFT code but with smearing, older PAW data and coarser k-meshes, the spin–orbit part in its multicollinear form, which we trust less, differed from the projected form's by a median of 21%, and had the other sign for 6. In the projected form, second variation came within 10% of self-consistent runs for 56 of the 58 of those that had both."}, "notes": ["These values belong to the calculated collinear order, which may well not be the real one, and another order would have others.", "The anisotropy is for 0 K, and includes the dipolar energy. We haven't tested the orbital moments against measurements.", "An element's sites are numbered as they come in the structure.", "The remaining notes are on the crystal's structure and ground state.", "r²SCAN puts the magnetic metals Cr, Fe and Co too low in energy beside many of their compounds, so one that has been made can seem unstable, most of all where that element is among its competing phases.", "r²SCAN+rVV10 can give a metal moments that are too large, or that the real one lacks, and can choose the wrong order."], "structure": {"cell": {"a": 4.127, "c": 22.972}, "sites": [["La", "3a", 0, 0, 0], ["La", "3a", 0, 0, 0.1748], ["Fe", "3a", 0, 0, 0.4195], ["Si", "3a", 0, 0, 0.7553]], "relaxed_in": "r²SCAN+rVV10", "starting_structure": "a calculated one from the Alexandria database"}, "values": {"anisotropy_constant_MJ_per_m3": -0.39, "anisotropy_energy_meV_per_magnetic_atom": -0.28, "easy_plane_at_right_angles_to": "c", "direction_is_clear_of_the_k_point_error": true, "orbital_moments_μB": {"spins along c": {"La1": -0.022, "La2": -0.025, "Fe": 0.053}, "spins along a": {"La1": -0.014, "La2": -0.019, "Fe": 0.061}}}, "ground_state": {"method": "r²SCAN+rVV10", "program": "dft", "energy_above_hull_meV_per_atom": 169, "magnetic_order": "antiferromagnetic"}, "notes_on_the_results": {"notes": ["In the calculated order, spins are parallel out to 7.15 Å, and opposed in all of the Fe–Fe pairs at 8.02 Å and in none at 8.25 Å. The real crystal's pattern can be another.", "Spin–orbit coupling is added to the collinear state by second variation. In r²SCAN the spin moments within atomic spheres are La1 ±0.17, La2 ±0.24, Fe ±2.40 μB.", "The spins lie in the plane at right angles to c. Along c they cost 0.278 meV per magnetic atom more, so K = −0.394 MJ/m³, to within about 0.034 from the k-points and how they are summed.", "In meV per magnetic atom, the energy along a less that along c is made of −0.194 from spin–orbit coupling in second variation with smearing, −0.048 from removing the smearing and −0.036 from the dipolar fields between the atoms (without a sample's shape). Half the change in each element's spin–orbit energy is La −0.194, Fe +0.002, Si −0.002. That splits what two elements cause together equally between them, and would add up to the first part if second order were exact.", "Orbital moments are means over a site's atoms, projected on orthogonalised (Löwdin) atomic orbitals, in second variation, and positive where parallel to the atom's spin.", "The dipolar part is summed over the spin density of the run without spin–orbit coupling. It leaves out each atom's field on itself, taking an atom to be all the points that lie nearest to it. With touching spheres as the atoms, it would be −0.049 meV per magnetic atom, in place of −0.036.", "In its projected form, r²SCAN sees the spin density only along the direction that is being tested, so a tilt of the spins away from that direction has no exchange field.", "The finest k-mesh has 1,568 points. The directions' energies are summed on it by tetrahedra, which have no smearing but converge more slowly with the k-mesh. The density, the spin and orbital moments and the elements' shares have a Gaussian smearing of 0.1 eV. The PAW data and the cutoff, of 561 eV, are the defaults of the DFT code."]}, "run_times": {"this_property": ["r²SCAN single point (8 atoms, 196 k-points, spin-polarised): 62 s on 4 vCPUs (Intel Xeon).", "NumPy and SciPy, dipolar sum over the spin density: 7 s on 4 vCPUs (Intel Xeon).", "r²SCAN single point with force-theorem magnetic anisotropy, continued from the converged state, 2 runs (8 atoms, 196 k-points, spin-polarised): 79 s and 4.8 min (1,568-point k-mesh for the non-self-consistent bands) on 4 vCPUs (Intel Xeon).", "Together these used 29 vCPU-minutes."]}}